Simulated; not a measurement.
{"material": "amorphous SiO₂/largely crystalline HfO₂ with an oxide layer of 75% Sr and 25% Li", "family": "dipole layers between amorphous silica and largely crystalline hafnia", "design": {"dopant": "Sr", "codopant": "Li", "share": 25}, "added_cations_1e14_per_cm2": {"Li": 1.81, "Sr": 5.44}, "method": "Learned potentials made this structure. NEP89 quenched the two films, and PET-MAD relaxed them, and then, with every mass set to 25 u, melted the middle of the stack at 5000 K, held it at 3200 K for 4.5 ps, cooled it to 1400 K in 9 ps and then to 100 K, and relaxed it. r²SCAN at 500 eV (PAW, Γ point, dipole correction) then relaxed it for up to 12 steps, towards 0.12 eV/Å. Atoms tagged 0 stayed where the potentials put them, and those tagged 2 moved as one body. The undoped stacks' and crystalline oxides' values were calculated beforehand in the DFT code, with the same PAW files. A threshold shift is the vacuum step of a blank, which is the same stack with a layer of HfO₂, less this stack's.", "check_against_measurements": "This method missed its check: for six elements, differences between mean shifts were 0.32 V off, where 0.25 was allowed and predicting no change gives 0.44. That supports a large change's direction, and not its size. The other quantities are unchecked. No measured shift was compared for Li. Measured with Sr alone, in other stacks: the most negative of five caps of unknown dose (Kirsch et al., Applied Physics Letters, 2008), whose shifts were 0.25 to 0.6 V in size (Sivasubramani et al., VLSI Symposium 2007).", "limits": "There is no silicon channel, gate metal or fixed charge, and the layer was put at the interface by hand. The potentials have no explicit long-range electrostatics. PET-MAD's energies favour large dipoles more than r²SCAN's do, so it probably exaggerates differences between layers. The slab's free faces can set its gap. The melt's height is fixed by an assumed volume for each oxide, which the added thickness mostly repeats.", "note": "This is one small glass. Its step scatters from glass to glass by 0.6 to 1.2 V, depending on the layer, so only the mean of many is a prediction. A state's shares are as the DFT code divides it among the atoms, and another division would give other shares.", "zero_of_the_shifts": "The blank only adds HfO₂ to HfO₂, which should shift nothing, yet its vacuum step lies 0.26 ± 0.05 V from that of the stack with no layer, for an unknown cause. So the zero of these shifts is unsure by about that much, and those from the blank were mostly more negative than the measured ones.", "threshold_shift_of_all_cells_V": {"mean": -1.219, "standard_error": 0.075, "cells": 128, "mean_from_the_stack_with_no_layer": -0.954}, "r2SCAN": {"vacuum_step_hafnia_less_silica_eV": -0.545, "slab_gap_eV": 4.468, "highest_filled_state_shares": {"Si": 0.0, "O": 0.95, "Hf": 0.05, "Sr": 0.0, "Li": 0.0}, "lowest_empty_state_shares": {"Si": 0.15, "O": 0.66, "Hf": 0.05, "Sr": 0.11, "Li": 0.02}, "threshold_shift_V": -0.851, "largest_force_left_eV_per_angstrom": 0.089, "dopants": {"Li": {"effective_coordination_number": 3.34, "oxygen_bond_angstrom": 1.94, "share_of_its_oxygens_on_Si": 0.43, "share_of_its_oxygens_on_Hf": 0.57}, "Sr": {"effective_coordination_number": 5.14, "oxygen_bond_angstrom": 2.518, "share_of_its_oxygens_on_Si": 0.63, "share_of_its_oxygens_on_Hf": 0.44}}, "Si_O_Si_bridges": 43, "oxygens_on_one_Si": 10, "O_O_bonds": 0}, "structure_from_the_learned_potentials": {"cell_angstrom": [10.5, 10.5, 29.0], "elements": "Si O O Si O O O O O O O O O O Si O O O O Si O Si O Si O O O Si O O Si O Si Si O O O O O Si O O Si Si Si Si Si O O O O O O Si Si O O O Si Si Si Si O O O O O O Si Si O O O O Hf O O Hf Hf O O Hf O O O O O Hf Hf O O Hf Hf O O Hf O O O O O Hf O O O Hf Hf Hf O O Hf O O O Hf O O O O O O O O Hf O Hf Hf Hf Hf O O O O O O O O Hf Hf Hf Hf O O O O Sr O Sr Sr O O O Sr O Sr Sr Li Li O", "tags": "100111110011010010000000101011011001100100010100000110010011110011111001221221222221111112221121211121212221121212221122112211212111221212221111111111111111111", "positions_angstrom": [[5.62, 6.039, 9.934], [6.033, 1.217, 6.494], [3.886, 8.082, 8.809], [5.898, 4.782, 12.676], [1.865, 5.651, 11.838], [10.422, 5.151, 10.024], [0.966, 3.186, 11.571], [6.065, 3.317, 13.214], [4.447, 2.524, 8.22], [1.002, 2.716, 5.457], [3.224, 2.462, 12.877], [8.485, 1.267, 10.826], [8.086, 0.843, 8.179], [4.053, 6.024, 10.425], [3.244, 1.565, 8.75], [6.092, 9.52, 8.026], [1.079, 8.303, 9.716], [9.304, 9.105, 8.228], [6.905, 5.936, 6.222], [1.547, 9.244, 6.06], [5.449, 5.414, 8.472], [9.769, 4.477, 8.689], [0.288, 3.91, 7.589], [2.596, 6.413, 6.184], [7.273, 10.163, 12.419], [10.462, 9.365, 5.781], [9.438, 9.28, 10.905], [6.982, 0.121, 7.196], [6.839, 5.752, 13.645], [6.337, 5.038, 11.106], [2.14, 1.703, 6.072], [10.454, 0.558, 9.316], [6.46, 7.357, 13.996], [4.805, 9.402, 8.997], [7.857, 9.764, 6.127], [9.083, 3.069, 9.15], [1.51, 0.58, 11.988], [8.753, 5.523, 7.999], [1.642, 5.239, 5.585], [2.178, 2.077, 11.751], [5.622, 3.816, 6.321], [9.032, 7.354, 6.165], [8.516, 5.862, 6.435], [8.683, 0.002, 11.857], [4.952, 2.414, 6.669], [0.819, 10.477, 13.339], [9.152, 8.893, 6.593], [4.192, 6.049, 6.164], [2.104, 0.169, 5.519], [2.278, 7.878, 5.478], [9.487, 4.816, 5.574], [2.954, 1.93, 10.289], [0.73, 8.836, 13.656], [5.515, 5.344, 6.836], [2.284, 7.912, 8.561], [4.984, 9.535, 10.636], [2.138, 6.531, 7.738], [2.01, 1.713, 7.708], [10.324, 9.414, 9.487], [3.381, 6.167, 11.871], [0.516, 4.759, 11.55], [9.06, 1.466, 9.317], [3.814, 0.082, 8.587], [1.738, 9.137, 7.664], [3.447, 7.762, 12.244], [9.705, 0.307, 13.131], [6.521, 7.32, 9.87], [4.448, 9.944, 13.174], [4.745, 8.808, 12.111], [0.465, 4.179, 5.999], [3.65, 2.209, 5.722], [4.332, 5.3, 12.903], [7.281, 10.151, 23.477], [2.033, 3.14, 23.494], [7.39, 8.509, 19.408], [2.033, 10.145, 23.482], [4.476, 6.637, 23.543], [2.372, 8.399, 19.259], [5.905, 3.14, 22.003], [9.72, 3.144, 23.54], [7.28, 3.148, 23.47], [0.66, 10.146, 22.01], [9.722, 6.647, 23.534], [1.558, 0.496, 14.647], [10.183, 6.794, 15.875], [0.979, 8.448, 17.81], [0.922, 3.138, 19.876], [4.854, 10.186, 18.248], [7.314, 4.736, 19.359], [2.033, 6.647, 23.493], [4.476, 3.135, 23.538], [0.662, 3.146, 22.019], [4.895, 2.975, 17.749], [6.096, 3.078, 19.868], [10.045, 4.895, 21.725], [9.729, 8.47, 14.965], [2.069, 8.393, 21.531], [1.077, 4.83, 17.81], [6.112, 10.201, 19.917], [3.4, 3.324, 19.116], [7.317, 8.394, 21.526], [2.222, 4.932, 19.459], [10.044, 8.396, 21.719], [4.126, 3.473, 16.049], [2.072, 4.898, 21.538], [8.575, 8.395, 23.108], [3.325, 1.388, 23.116], [7.503, 1.416, 19.381], [6.535, 6.634, 19.767], [7.319, 4.903, 21.522], [2.281, 1.394, 19.364], [4.476, 10.138, 23.541], [9.996, 3.132, 16.123], [9.722, 10.145, 23.533], [8.572, 1.395, 23.105], [7.316, 1.396, 21.519], [0.93, 10.151, 19.836], [3.601, 8.761, 17.525], [10.044, 1.398, 21.721], [4.789, 1.388, 21.719], [0.896, 1.406, 17.915], [6.175, 4.578, 17.731], [4.794, 4.891, 21.728], [3.325, 8.387, 23.116], [6.147, 1.336, 17.809], [10.383, 6.62, 17.934], [8.572, 4.895, 23.108], [10.073, 10.107, 18.241], [5.906, 10.141, 22.008], [8.92, 1.386, 17.88], [5.342, 7.554, 15.085], [8.965, 5.164, 18.173], [2.069, 1.4, 21.531], [4.792, 8.389, 21.725], [3.345, 6.559, 19.146], [7.282, 6.646, 23.487], [6.282, 8.77, 17.808], [0.663, 6.646, 22.016], [5.911, 6.641, 22.013], [3.328, 4.888, 23.121], [10.068, 3.168, 18.147], [8.616, 3.136, 19.611], [9.027, 8.044, 18.382], [0.836, 6.638, 19.83], [9.609, 9.918, 16.214], [8.994, 4.835, 14.798], [8.005, 7.86, 14.218], [5.075, 6.733, 17.355], [8.307, 7.008, 11.35], [3.569, 1.228, 17.69], [6.006, 7.826, 12.495], [9.864, 5.189, 12.569], [1.955, 2.435, 15.847], [8.63, 10.181, 19.663], [3.157, 8.981, 14.956], [5.512, 1.315, 12.055], [9.221, 1.333, 16.003], [4.295, 3.435, 14.136], [3.443, 10.135, 19.717]]}, "structure_after_r2SCAN": {"cell_angstrom": [10.5, 10.5, 29.0], "elements": "Si O O Si O O O O O O O O O O Si O O O O Si O Si O Si O O O Si O O Si O Si Si O O O O O Si O O Si Si Si Si Si O O O O O O Si Si O O O Si Si Si Si O O O O O O Si Si O O O O Hf O O Hf Hf O O Hf O O O O O Hf Hf O O Hf Hf O O Hf O O O O O Hf O O O Hf Hf Hf O O Hf O O O Hf O O O O O O O O Hf O Hf Hf Hf Hf O O O O O O O O Hf Hf Hf Hf O O O O Sr O Sr Sr O O O Sr O Sr Sr Li Li O", "tags": "100111110011010010000000101011011001100100010100000110010011110011111001221221222221111112221121211121212221121212221122112211212111221212221111111111111111111", "positions_angstrom": [[5.531, 6.112, 9.894], [6.033, 1.217, 6.494], [3.886, 8.082, 8.809], [5.863, 4.813, 12.581], [1.802, 5.65, 11.856], [10.428, 5.185, 9.988], [0.904, 3.201, 11.507], [6.025, 3.326, 13.056], [4.447, 2.524, 8.22], [1.002, 2.716, 5.457], [3.105, 2.478, 12.888], [8.503, 1.284, 10.814], [8.086, 0.843, 8.179], [3.961, 6.016, 10.366], [3.244, 1.565, 8.75], [6.092, 9.52, 8.026], [1.078, 8.301, 9.707], [9.304, 9.105, 8.228], [6.905, 5.936, 6.222], [1.547, 9.244, 6.06], [5.449, 5.414, 8.472], [9.769, 4.477, 8.689], [0.288, 3.91, 7.589], [2.596, 6.413, 6.184], [7.237, 10.157, 12.348], [10.462, 9.365, 5.781], [9.415, 9.286, 10.865], [6.982, 0.121, 7.196], [6.784, 5.748, 13.577], [6.303, 5.139, 11.036], [2.14, 1.703, 6.072], [10.461, 0.564, 9.286], [6.435, 7.364, 13.864], [4.805, 9.402, 8.997], [7.857, 9.764, 6.127], [9.074, 3.078, 9.142], [1.461, 0.597, 11.863], [8.753, 5.523, 7.999], [1.642, 5.239, 5.585], [2.115, 2.102, 11.704], [5.622, 3.816, 6.321], [9.032, 7.354, 6.165], [8.516, 5.862, 6.435], [8.655, -0.003, 11.815], [4.952, 2.414, 6.669], [0.813, 10.428, 13.2], [9.152, 8.893, 6.593], [4.192, 6.049, 6.164], [2.104, 0.169, 5.519], [2.278, 7.878, 5.478], [9.487, 4.816, 5.574], [2.955, 1.971, 10.279], [0.751, 8.781, 13.376], [5.515, 5.344, 6.836], [2.284, 7.912, 8.561], [4.923, 9.581, 10.631], [2.138, 6.531, 7.738], [2.01, 1.713, 7.708], [10.332, 9.422, 9.475], [3.313, 6.172, 11.826], [0.454, 4.776, 11.526], [9.068, 1.473, 9.307], [3.814, 0.082, 8.587], [1.738, 9.137, 7.664], [3.386, 7.764, 12.178], [9.69, 0.279, 13.075], [6.39, 7.422, 9.798], [4.391, 9.929, 13.158], [4.678, 8.81, 12.078], [0.465, 4.179, 5.999], [3.65, 2.209, 5.722], [4.288, 5.301, 12.826], [7.472, 10.038, 23.108], [2.224, 3.027, 23.126], [7.586, 8.393, 19.047], [2.224, 10.032, 23.114], [4.668, 6.524, 23.175], [2.563, 8.305, 18.926], [6.097, 3.027, 21.634], [9.912, 3.031, 23.172], [7.472, 3.035, 23.102], [0.852, 10.033, 21.642], [9.913, 6.534, 23.166], [1.546, 0.413, 14.515], [10.272, 6.675, 15.54], [1.198, 8.323, 17.416], [1.109, 3.031, 19.509], [5.065, 10.088, 17.903], [7.526, 4.626, 18.991], [2.224, 6.534, 23.124], [4.668, 3.022, 23.17], [0.854, 3.034, 21.651], [5.091, 2.876, 17.436], [6.286, 2.98, 19.485], [10.237, 4.782, 21.356], [9.771, 8.341, 14.67], [2.26, 8.28, 21.162], [1.281, 4.719, 17.434], [6.311, 10.099, 19.551], [3.598, 3.206, 18.804], [7.508, 8.282, 21.157], [2.405, 4.816, 19.102], [10.235, 8.283, 21.35], [4.252, 3.521, 15.822], [2.263, 4.785, 21.169], [8.766, 8.282, 22.739], [3.516, 1.275, 22.747], [7.696, 1.303, 19.015], [6.724, 6.516, 19.386], [7.51, 4.79, 21.153], [2.484, 1.291, 18.998], [4.667, 10.025, 23.172], [10.15, 3.019, 15.787], [9.913, 10.032, 23.165], [8.763, 1.282, 22.736], [7.507, 1.283, 21.15], [1.136, 10.017, 19.467], [3.796, 8.636, 17.264], [10.236, 1.286, 21.352], [4.98, 1.276, 21.35], [1.092, 1.293, 17.56], [6.435, 4.445, 17.337], [4.986, 4.778, 21.359], [3.516, 8.274, 22.748], [6.348, 1.235, 17.44], [10.586, 6.503, 17.579], [8.764, 4.782, 22.739], [10.262, 9.991, 17.908], [6.098, 10.028, 21.64], [9.12, 1.266, 17.533], [5.306, 7.589, 14.925], [9.164, 5.043, 17.789], [2.26, 1.287, 21.162], [4.984, 8.276, 21.357], [3.525, 6.444, 18.838], [7.474, 6.534, 23.118], [6.487, 8.665, 17.452], [0.854, 6.533, 21.647], [6.103, 6.528, 21.644], [3.519, 4.776, 22.752], [10.256, 3.044, 17.807], [8.812, 3.024, 19.26], [9.24, 7.91, 18.076], [1.014, 6.513, 19.468], [9.734, 9.757, 15.925], [8.902, 4.717, 14.741], [7.983, 7.854, 14.007], [5.239, 6.591, 17.101], [8.236, 7.027, 11.236], [3.774, 1.127, 17.322], [5.947, 7.814, 12.374], [9.765, 5.194, 12.497], [2.102, 2.457, 15.486], [8.823, 10.069, 19.312], [3.061, 8.927, 14.926], [5.456, 1.274, 12.048], [9.476, 1.19, 15.644], [4.298, 3.507, 13.964], [3.648, 10.054, 19.376]]}, "run_times": ["melt and quench of 2 cells with the learned potential PET-MAD, 64 runs (159 atoms): 2,457 to 6,247 s each on 4 vCPUs (AMD EPYC, Intel Xeon).", "r²SCAN relaxation, 128 runs (159 atoms): 148 to 805 s each on 16 vCPUs (AMD EPYC, Intel Xeon).", "HSE06 single point, 4 runs (159 atoms): 485 to 818 s each on 16 vCPUs (AMD EPYC, Intel Xeon)."]}